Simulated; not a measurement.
{"material": "amorphous SiO₂/largely crystalline HfO₂ with an oxide layer of 75% Pb and 25% Ta", "family": "dipole layers between amorphous silica and largely crystalline hafnia", "design": {"dopant": "Pb", "codopant": "Ta", "share": 25}, "added_cations_1e14_per_cm2": {"Pb": 5.44, "Ta": 1.81}, "method": "Learned potentials made this structure. NEP89 quenched the two films, and PET-MAD relaxed them, and then, with every mass set to 25 u, melted the middle of the stack at 5000 K, held it at 3200 K for 4.5 ps, cooled it to 1400 K in 9 ps and then to 100 K, and relaxed it. r²SCAN at 500 eV (PAW, Γ point, dipole correction) then relaxed it for up to 12 steps, towards 0.12 eV/Å. Atoms tagged 0 stayed where the potentials put them, and those tagged 2 moved as one body. The undoped stacks' and crystalline oxides' values were calculated beforehand in the DFT code, with the same PAW files. A threshold shift is the vacuum step of a blank, which is the same stack with a layer of HfO₂, less this stack's.", "check_against_measurements": "This method missed its check: for six elements, differences between mean shifts were 0.32 V off, where 0.25 was allowed and predicting no change gives 0.44. That supports a large change's direction, and not its size. The other quantities are unchecked. No measured shift was compared for Pb.", "limits": "There is no silicon channel, gate metal or fixed charge, and the layer was put at the interface by hand. The potentials have no explicit long-range electrostatics. PET-MAD's energies favour large dipoles more than r²SCAN's do, so it probably exaggerates differences between layers. The slab's free faces can set its gap. The melt's height is fixed by an assumed volume for each oxide, which the added thickness mostly repeats.", "note": "This is one small glass. Its step scatters from glass to glass by 0.6 to 1.2 V, depending on the layer, so only the mean of many is a prediction. A state's shares are as the DFT code divides it among the atoms, and another division would give other shares.", "zero_of_the_shifts": "The blank only adds HfO₂ to HfO₂, which should shift nothing, yet its vacuum step lies 0.26 ± 0.05 V from that of the stack with no layer, for an unknown cause. So the zero of these shifts is unsure by about that much, and those from the blank were mostly more negative than the measured ones.", "threshold_shift_of_all_cells_V": {"mean": -0.718, "standard_error": 0.073, "cells": 128, "mean_from_the_stack_with_no_layer": -0.453}, "r2SCAN": {"vacuum_step_hafnia_less_silica_eV": -0.704, "slab_gap_eV": 2.841, "highest_filled_state_shares": {"Si": 0.0, "O": 0.73, "Hf": 0.04, "Pb": 0.22, "Ta": 0.0}, "lowest_empty_state_shares": {"Si": 0.02, "O": 0.35, "Hf": 0.01, "Pb": 0.62, "Ta": 0.01}, "threshold_shift_V": -0.823, "largest_force_left_eV_per_angstrom": 0.098, "dopants": {"Pb": {"effective_coordination_number": 3.52, "oxygen_bond_angstrom": 2.357, "share_of_its_oxygens_on_Si": 0.5, "share_of_its_oxygens_on_Hf": 0.55}, "Ta": {"effective_coordination_number": 4.32, "oxygen_bond_angstrom": 1.881, "share_of_its_oxygens_on_Si": 0.25, "share_of_its_oxygens_on_Hf": 0.5}}, "Si_O_Si_bridges": 43, "oxygens_on_one_Si": 10, "O_O_bonds": 0}, "structure_from_the_learned_potentials": {"cell_angstrom": [10.5, 10.5, 30.0], "elements": "Si Si O O Si O Si O Si Si O O O O O O Si O O Si O O Si O O O O O Si O O O O Si O O Si Si O O Si O Si Si O O Si Si O O O O O O Si O O O O O O O Si O O Si O Si Si O O Si O O O Hf Hf O Hf Hf O Hf Hf O O O O O O Hf O O O O O O O O O Hf Hf O O O Hf Hf O O O Hf O O O O Hf O Hf O O Hf Hf O Hf Hf Hf Hf O O O O O Hf O Hf O O O O O Hf O O O Hf O Pb O O Pb O O Pb O O O Ta Pb Pb Pb O Ta O O", "tags": "1010111100011110001000011011000000011001111000111010100111000110000100011122122211121221221112212221211211121222212111221211212111222211212111221111111111111111111", "positions_angstrom": [[0.387, 1.656, 12.361], [3.743, 7.962, 6.297], [7.639, 0.465, 15.809], [6.683, 7.696, 8.192], [9.556, 9.412, 12.691], [1.442, 7.803, 9.781], [6.632, 9.503, 12.109], [2.698, 5.6, 9.3], [7.82, 4.75, 7.35], [2.595, 2.684, 7.627], [5.491, 1.182, 6.464], [4.258, 0.545, 13.111], [5.766, 2.303, 14.666], [6.783, 10.342, 13.507], [6.075, 10.162, 10.737], [7.615, 5.301, 8.869], [2.109, 6.927, 8.607], [10.08, 1.79, 8.463], [6.384, 6.592, 10.676], [6.416, 6.373, 9.077], [4.412, 10.348, 8.426], [3.906, 3.559, 7.946], [4.159, 0.345, 6.889], [5.033, 10.045, 15.636], [5.683, 8.252, 12.461], [9.396, 4.462, 7.187], [4.083, 3.161, 12.908], [4.047, 1.187, 10.604], [6.806, 7.455, 6.58], [1.114, 6.364, 7.475], [6.284, 1.548, 8.96], [2.072, 2.208, 9.063], [2.573, 7.153, 5.445], [4.028, 4.717, 9.067], [5.128, 5.672, 8.414], [0.056, 2.121, 10.864], [1.433, 9.154, 10.655], [6.64, 1.864, 7.394], [7.368, 5.939, 6.325], [3.255, 1.763, 15.095], [3.288, 0.452, 11.827], [0.27, 8.852, 11.751], [6.568, 9.88, 15.146], [9.496, 8.738, 6.652], [3.752, 9.564, 5.997], [1.523, 3.654, 6.953], [3.818, 4.486, 12.031], [0.71, 1.495, 9.534], [4.4, 4.162, 10.531], [0.493, 5.216, 5.257], [9.444, 8.653, 14.078], [6.892, 3.44, 7.117], [1.896, 1.114, 12.326], [9.544, 8.254, 8.214], [1.056, 6.641, 5.883], [8.213, 9.153, 11.766], [1.014, 10.418, 9.752], [2.864, 9.442, 11.366], [3.296, 7.754, 7.862], [2.926, 1.389, 6.736], [8.011, 1.134, 6.997], [9.81, 0.531, 12.866], [4.38, 1.982, 13.953], [10.473, 7.84, 5.7], [5.292, 7.533, 5.965], [9.605, 1.288, 6.969], [10.063, 10.273, 6.587], [5.22, 0.55, 9.671], [0.107, 3.94, 6.249], [7.954, 8.522, 6.11], [10.096, 2.412, 5.861], [6.009, 6.662, 12.303], [3.68, 2.702, 20.085], [2.464, 8.325, 15.063], [1.929, 4.075, 22.926], [8.649, 0.574, 24.308], [4.748, 0.768, 20.537], [4.648, 7.579, 22.732], [3.402, 0.576, 24.317], [6.063, 2.325, 23.207], [5.77, 7.308, 18.815], [8.34, 6.742, 14.967], [1.891, 2.13, 19.449], [9.9, 4.078, 22.722], [0.672, 2.257, 21.149], [9.899, 0.576, 22.725], [4.698, 2.329, 24.684], [5.521, 9.332, 20.918], [4.648, 0.579, 22.73], [0.816, 5.826, 23.207], [5.949, 2.314, 21.152], [2.589, 2.055, 17.599], [0.422, 0.58, 19.028], [9.897, 7.577, 22.722], [1.928, 7.578, 22.927], [6.041, 4.286, 18.819], [9.946, 2.328, 24.682], [7.506, 9.327, 24.731], [7.506, 5.822, 24.736], [7.254, 5.938, 18.492], [6.063, 9.326, 23.209], [10.264, 5.546, 11.52], [9.58, 5.333, 14.19], [2.256, 2.326, 24.743], [9.575, 7.634, 20.4], [9.662, 0.629, 20.641], [3.602, 5.492, 20.204], [2.257, 9.326, 24.742], [0.488, 9.296, 21.072], [3.401, 7.576, 24.319], [7.178, 0.576, 22.916], [4.648, 4.083, 22.732], [1.928, 0.576, 22.929], [8.654, 5.46, 19.994], [0.815, 2.325, 23.211], [8.793, 2.365, 20.194], [2.964, 10.13, 15.782], [5.992, 5.873, 21.14], [9.947, 9.322, 24.682], [8.652, 7.572, 24.308], [9.863, 3.992, 20.592], [7.505, 2.323, 24.73], [1.706, 9.36, 19.341], [4.763, 7.414, 20.54], [0.814, 9.325, 23.21], [1.852, 6.004, 19.415], [7.178, 4.076, 22.917], [5.399, 0.796, 18.708], [1.054, 0.371, 15.454], [1.673, 5.586, 14.499], [7.175, 7.574, 22.924], [3.401, 4.076, 24.318], [9.947, 5.823, 24.679], [8.651, 4.073, 24.306], [0.552, 5.912, 21.048], [7.196, 6.322, 13.316], [4.698, 5.826, 24.694], [2.221, 6.082, 17.385], [2.255, 5.826, 24.738], [5.091, 4.096, 20.549], [0.536, 7.633, 19.026], [0.947, 4.043, 19.224], [4.7, 9.328, 24.688], [6.061, 5.823, 23.215], [2.471, 9.486, 17.516], [4.945, 2.485, 17.359], [2.919, 7.863, 19.945], [8.423, 7.584, 18.754], [1.273, 2.562, 15.917], [8.518, 9.514, 20.417], [10.27, 7.224, 16.046], [6.981, 9.395, 18.559], [7.659, 5.784, 16.559], [4.699, 5.753, 12.564], [7.161, 8.413, 15.458], [1.566, 6.857, 15.817], [9.805, 9.668, 16.253], [7.873, 2.173, 14.387], [9.231, 7.192, 10.097], [2.817, 0.324, 20.17], [0.484, 4.876, 13.002], [2.254, 4.753, 12.104], [0.233, 2.956, 13.287]]}, "structure_after_r2SCAN": {"cell_angstrom": [10.5, 10.5, 30.0], "elements": "Si Si O O Si O Si O Si Si O O O O O O Si O O Si O O Si O O O O O Si O O O O Si O O Si Si O O Si O Si Si O O Si Si O O O O O O Si O O O O O O O Si O O Si O Si Si O O Si O O O Hf Hf O Hf Hf O Hf Hf O O O O O O Hf O O O O O O O O O Hf Hf O O O Hf Hf O O O Hf O O O O Hf O Hf O O Hf Hf O Hf Hf Hf Hf O O O O O Hf O Hf O O O O O Hf O O O Hf O Pb O O Pb O O Pb O O O Ta Pb Pb Pb O Ta O O", "tags": "1010111100011110001000011011000000011001111000111010100111000110000100011122122211121221221112212221211211121222212111221211212111222211212111221111111111111111111", "positions_angstrom": [[0.464, 1.762, 12.372], [3.743, 7.962, 6.297], [7.816, 0.558, 15.766], [6.683, 7.696, 8.192], [9.628, 9.501, 12.7], [1.484, 7.844, 9.774], [6.7, 9.57, 12.118], [2.693, 5.595, 9.3], [7.82, 4.75, 7.35], [2.595, 2.684, 7.627], [5.491, 1.182, 6.464], [4.325, 0.583, 13.123], [5.907, 2.333, 14.701], [6.864, 10.445, 13.49], [6.108, 10.179, 10.734], [7.615, 5.301, 8.869], [2.109, 6.927, 8.607], [10.08, 1.79, 8.463], [6.452, 6.647, 10.667], [6.416, 6.373, 9.077], [4.412, 10.348, 8.426], [3.906, 3.559, 7.946], [4.159, 0.345, 6.889], [5.177, 10.206, 15.648], [5.776, 8.304, 12.479], [9.396, 4.462, 7.187], [4.358, 3.172, 12.847], [4.086, 1.22, 10.602], [6.806, 7.455, 6.58], [1.114, 6.364, 7.475], [6.284, 1.548, 8.96], [2.072, 2.208, 9.063], [2.573, 7.153, 5.445], [4.028, 4.717, 9.067], [5.128, 5.672, 8.414], [0.084, 2.177, 10.867], [1.478, 9.189, 10.663], [6.64, 1.864, 7.394], [7.368, 5.939, 6.325], [3.365, 1.907, 15.05], [3.342, 0.508, 11.848], [0.316, 8.894, 11.755], [6.698, 9.997, 15.145], [9.496, 8.738, 6.652], [3.752, 9.564, 5.997], [1.523, 3.654, 6.953], [3.985, 4.51, 12.046], [0.709, 1.512, 9.543], [4.474, 4.199, 10.514], [0.493, 5.216, 5.257], [9.536, 8.761, 14.093], [6.892, 3.44, 7.117], [1.973, 1.222, 12.319], [9.544, 8.254, 8.214], [1.056, 6.641, 5.883], [8.285, 9.244, 11.77], [1.017, 10.44, 9.761], [2.898, 9.502, 11.381], [3.296, 7.754, 7.862], [2.926, 1.389, 6.736], [8.011, 1.134, 6.997], [9.909, 0.615, 12.876], [4.536, 2.03, 13.951], [10.473, 7.84, 5.7], [5.292, 7.533, 5.965], [9.605, 1.288, 6.969], [10.063, 10.273, 6.587], [5.231, 0.547, 9.673], [0.107, 3.94, 6.249], [7.954, 8.522, 6.11], [10.096, 2.412, 5.861], [6.141, 6.725, 12.313], [3.993, 3.011, 20.02], [2.58, 8.553, 15.025], [2.23, 4.384, 22.952], [8.95, 0.883, 24.334], [5.044, 1.077, 20.555], [4.948, 7.889, 22.759], [3.703, 0.886, 24.344], [6.364, 2.635, 23.234], [6.032, 7.584, 18.84], [8.518, 6.922, 14.96], [2.182, 2.427, 19.454], [10.201, 4.388, 22.748], [0.989, 2.562, 21.17], [10.2, 0.886, 22.752], [4.999, 2.639, 24.71], [5.819, 9.638, 20.906], [4.949, 0.889, 22.756], [1.117, 6.136, 23.234], [6.228, 2.622, 21.18], [2.824, 2.29, 17.582], [0.712, 0.875, 19.051], [10.198, 7.887, 22.749], [2.229, 7.887, 22.954], [6.331, 4.565, 18.846], [10.247, 2.638, 24.708], [7.807, 9.636, 24.758], [7.807, 6.131, 24.763], [7.535, 6.219, 18.547], [6.364, 9.636, 23.236], [10.505, 5.742, 11.549], [9.733, 5.466, 14.207], [2.556, 2.636, 24.77], [9.866, 7.936, 20.437], [9.961, 0.937, 20.673], [3.892, 5.804, 20.237], [2.558, 9.636, 24.769], [0.788, 9.604, 21.104], [3.702, 7.886, 24.346], [7.479, 0.885, 22.942], [4.949, 4.393, 22.758], [2.229, 0.886, 22.956], [8.966, 5.741, 20.017], [1.116, 2.635, 23.238], [9.107, 2.675, 20.222], [3.117, 10.324, 15.784], [6.296, 6.176, 21.158], [10.248, 9.632, 24.708], [8.953, 7.882, 24.335], [10.183, 4.294, 20.621], [7.806, 2.633, 24.757], [1.987, 9.66, 19.384], [5.041, 7.705, 20.566], [1.115, 9.635, 23.237], [2.143, 6.319, 19.434], [7.479, 4.386, 22.944], [5.706, 1.121, 18.723], [1.172, 0.558, 15.495], [1.814, 5.776, 14.502], [7.476, 7.883, 22.95], [3.702, 4.385, 24.345], [10.248, 6.133, 24.705], [8.952, 4.383, 24.333], [0.857, 6.22, 21.071], [7.37, 6.431, 13.288], [4.999, 6.136, 24.72], [2.452, 6.352, 17.392], [2.556, 6.136, 24.765], [5.377, 4.4, 20.578], [0.807, 7.938, 19.053], [1.259, 4.344, 19.25], [5.001, 9.638, 24.715], [6.362, 6.133, 23.242], [2.675, 9.697, 17.524], [5.203, 2.796, 17.397], [3.201, 8.163, 19.968], [8.686, 7.878, 18.813], [1.444, 2.754, 15.945], [8.821, 9.825, 20.451], [10.463, 7.416, 16.046], [7.224, 9.668, 18.618], [7.934, 6.021, 16.619], [4.86, 5.779, 12.572], [7.253, 8.517, 15.43], [1.756, 7.064, 15.816], [9.98, 9.836, 16.334], [8.001, 2.242, 14.326], [9.27, 7.214, 10.135], [3.12, 0.632, 20.175], [0.642, 5.001, 13.043], [2.421, 4.733, 12.196], [0.314, 3.072, 13.281]]}, "run_times": ["melt and quench of 2 cells with the learned potential PET-MAD, 64 runs (163 atoms): 2,686 to 6,185 s each on 4 vCPUs (AMD EPYC).", "r²SCAN relaxation, 128 runs (163 atoms): 104 to 767 s each on 16 vCPUs (AMD EPYC, Intel Xeon).", "HSE06 single point, 4 runs (163 atoms): 394 to 766 s each on 16 vCPUs (AMD EPYC, Intel Xeon)."]}